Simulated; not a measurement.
{"formula": "La4RhZn", "space_group": "F-43m", "property": "plasma frequency and Fermi velocity", "method": {"name": "r²SCAN", "program": "The DFT code and BoltzTraP2 26.3.1", "known_error": "In our tests on 28 metals, its plasma frequencies missed the measured ones by 13% in the median and were mostly too high, most of all in the magnets Fe and FeSn, at 1.7 and 2.6 times the measured."}, "notes": ["BoltzTraP2 interpolated the bands from 220 irreducible k-points. The sums over the Fermi surface are at 300 K, without spin–orbit coupling. The plasma frequency is Drude's, unscreened. All electrons are taken to have one mean free path λ, which isn't calculated. Correlations that make electrons heavier are left out."], "structure": {"cell": {"a": 14.08}, "sites": [["La", "16e", 0.1003, 0.1003, 0.1003], ["La", "24f", 0.3116, 0, 0], ["La", "24g", 0.5563, 0.25, 0.25], ["Rh", "16e", 0.8911, 0.8911, 0.8911], ["Zn", "16e", 0.3252, 0.3252, 0.3252]], "relaxed_in": "r²SCAN", "starting_structure": "a calculated one from the Alexandria database"}, "values": {"plasma_frequency_eV": 1.46, "rms_fermi_velocity_1e5_m_per_s": 1.71, "resistivity_times_mean_free_path_1e-16_ohm_m2": 43.0}, "ground_state": {"method": "r²SCAN", "program": "dft", "energy_above_hull_meV_per_atom": 19, "magnetic_order": "none"}, "notes_on_the_results": {"notes": ["On their own k-mesh, these sums have 0.81 states per eV and atom at the Fermi level."]}, "run_times": {"this_property": ["r²SCAN single point with band energies, 9 runs (24 atoms, 4×4×4 k-mesh): from 11 s (bands at 10 k-points) to 6.1 min (bands at 320 k-points) on 16 vCPUs, summing to 19 min.", "BoltzTraP2, band interpolation and Boltzmann transport, 5 runs (24 atoms): from 3 s (14 bands, 10 irreducible k-points) to 6 s (15 bands, 220 irreducible k-points) on 4 vCPUs (AMD EPYC), summing to 18 s.", "Together these used 5.1 vCPU-hours."]}}